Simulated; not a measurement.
{"formula": "HfO2", "space_group": "P4_2/nmc", "property": "a dopant's or impurity's charge states, levels and formation energy", "of": {"defect": "Se on O's site"}, "series": ["Guests on O's site in HfO2 (P4_2/nmc)", "Se on O's site in different crystals"], "results": {"r²SCAN": {"method": {"name": "r²SCAN supercell at one k-point, searched from several starting structures in PBEsol, corrected for its size, and set against HSE06's band edges", "program": "VASP 6.6.1 for the supercells and the alignment of the band edges, and our DFT code for the host's permittivities, gap in HSE06 and competing phases, with our own scripts for the search, the relaxations and the size correction", "known_error": "As it's run here, against 16 measured levels of s and p elements on a site (12 in Si or Ge), this method was 0.09 eV off on average, or 7% of the gap (34% at worst), where guessing mid-gap is 31% off. That passed our mark. It gave no value for 2 more. The tests of the method as it's run here weren't blind: the calculation, and our rules for which values count, were refined after results on those cases had been seen, though nothing was fitted to them. Formation energies were checked only for 8 interstitial 3d metals in Si, and were 0.43 eV (16%) from measured ones on average, and mostly too low.", "formation_energies": "They are VASP's, and aren't shifted to our DFT code's, since no repeat in that code gave one. Only one of the host's elements is set by our DFT code's formation energy of the host. VASP's PAW files here are lighter, and on 247 binary compounds such files' formation energies differed from our DFT code's by 2% on average, but by up to 0.6 eV an ion in oxides."}, "values": {"stable_charges": null, "transition_levels": null, "formation_energy_with_fermi_level_at_valence_band_top_eV": null, "formation_energy_with_fermi_level_in_mid_gap_eV": null}}, "HSE06": {"method": {"name": "HSE06 supercell at one k-point, with the atoms relaxed from where r²SCAN left them after a search in PBEsol, and corrected for its size", "program": "Our DFT code, after the semilocal runs in VASP 6.6.1, with our own scripts for the search, the relaxations and the size correction", "known_error": "As it's run here, against 18 measured levels of s and p elements on a site (13 in Si or Ge), this method was 0.08 eV off on average, or 9% of the gap (36% at worst), and mostly too high, where guessing mid-gap is 32% off. That passed our mark. The tests of the method as it's run here weren't blind: the calculation, and our rules for which values count, were refined after results on those cases had been seen, though nothing was fitted to them."}, "values": {"stable_charges": null, "transition_levels": null}}, "DD-RSH-CAM": {"method": {"name": "DD-RSH-CAM supercell at one k-point, with the atoms relaxed from where r²SCAN left them after a search in PBEsol, and corrected for its size", "program": "Our DFT code, after the semilocal runs in VASP 6.6.1, with our own scripts for the search, the relaxations and the size correction", "known_error": "As it's run here, against 16 measured levels of s and p elements on a site (13 in Si or Ge), this method was 0.10 eV off on average, or 10% of the gap (42% at worst), and mostly too high, where guessing mid-gap is 31% off. That passed our mark. It gave no value for 2 more. The tests of the method as it's run here weren't blind: the calculation, and our rules for which values count, were refined after results on those cases had been seen, though nothing was fitted to them."}, "values": {"stable_charges": null, "transition_levels": null}}}, "explaining_quantities": {"about": "These are for the first supercell, and the charges that came out stable, except those whose energy is only an estimate. Each functional relaxes from the last one's structure, and stops once it's predicted to gain under 8 meV more (16 in r²SCAN, after its first step), so distances may be a few hundredths of an Å off its own minimum, or still the last one's. One k-point can split bonds that should be equal, by as much as 6% for a soft centre in a narrow gap, and so a splitting of that size doesn't show a real distortion. A guest's move off its site may be false too. Orbitals are Kohn–Sham ones at the supercell's one k-point, which misses the band edges, and count from that functional's own valence-band top with no correction for the cell's charge, so they aren't transition levels. The nearest atoms needn't all be bonded.", "host_band_edges_on_r²SCAN's_structure_with_the_mean_potentials_aligned": {"r²SCAN": {"valence_band_top_eV": 0.0, "conduction_band_bottom_eV": 5.25}, "HSE06": {"valence_band_top_eV": -0.68, "conduction_band_bottom_eV": 5.68}}, "r²SCAN": {"moments_and_shares": "within VASP's atomic spheres", "nearest_atoms_of_the_replaced_atom_Å": {"Hf": [2.05, 2.05, 2.39, 2.39]}, "by_charge": {"+6": {"is_settled": false, "nearest_atoms_Å": {"O": [1.73, 1.92, 1.92, 1.94, 1.96]}, "guest_off_its_site_Å": 1.59, "largest_move_of_a_host_atom_Å": 0.67, "the_cell's_moment_μB": 0, "highest_filled_orbital": {"eV": 0.41}, "lowest_empty_orbital": {"eV": 4.4, "percent_on_the_guest": 23}}, "+2": {"is_settled": false, "nearest_atoms_Å": {"O": [1.87, 2.43], "Hf": [2.47, 2.51]}, "guest_off_its_site_Å": 0.45, "largest_move_of_a_host_atom_Å": 1.03, "the_cell's_moment_μB": 0, "highest_filled_orbital": {"eV": 0.74, "percent_on_the_guest": 37}, "lowest_empty_orbital": {"eV": 4.19, "percent_on_the_guest": 31}}, "0": {"is_settled": false, "nearest_atoms_Å": {"Hf": [2.47, 2.48, 2.5, 2.74], "O": [2.73, 2.73, 2.75, 2.79, 2.91, 2.92, 3.07]}, "guest_off_its_site_Å": 0.38, "largest_move_of_a_host_atom_Å": 0.58, "the_cell's_moment_μB": 0, "highest_filled_orbital": {"eV": 0.94, "percent_on_the_guest": 43}, "lowest_empty_orbital": {"eV": 5.08, "percent_on_the_guest": 3}}, "-2": {"is_settled": false, "nearest_atoms_Å": {"Hf": [2.48, 2.52, 2.56, 2.72], "O": [2.7, 2.75, 2.78, 2.88, 2.91, 2.94]}, "guest_off_its_site_Å": 0.35, "largest_move_of_a_host_atom_Å": 0.64, "the_cell's_moment_μB": 0, "highest_filled_orbital": {"eV": 3.7, "percent_on_the_guest": 1}, "lowest_empty_orbital": {"eV": 5.03, "percent_on_the_guest": 1}}, "-3": {"is_settled": false, "nearest_atoms_Å": {"Hf": [2.52, 2.53, 2.58, 2.69], "O": [2.73, 2.75, 2.77, 2.83, 2.96, 2.97]}, "guest_off_its_site_Å": 0.35, "largest_move_of_a_host_atom_Å": 0.76, "the_cell's_moment_μB": 1, "moment_on_the_guest_μB": 0.0, "highest_filled_orbital": {"eV": 4.03, "percent_on_the_guest": 1}, "lowest_empty_orbital": {"eV": 4.99, "percent_on_the_guest": 1}}}}, "HSE06": {"moments_and_shares": "Hirshfeld's and Voronoi's, in our DFT code", "nearest_atoms_of_the_replaced_atom_Å": {"Hf": [2.06, 2.06, 2.38, 2.38]}, "by_charge": {"+6": {"is_settled": false, "nearest_atoms_Å": {"O": [1.71, 1.88, 1.92, 1.92, 1.94]}, "guest_off_its_site_Å": 1.59, "largest_move_of_a_host_atom_Å": 0.71, "the_cell's_moment_μB": 0, "highest_filled_orbital": {"eV": 0.68, "percent_on_the_guest": 18}, "lowest_empty_orbital": {"eV": 5.71, "percent_on_the_guest": 20}}, "+2": {"is_settled": false, "nearest_atoms_Å": {"O": [1.84, 2.44], "Hf": [2.52]}, "guest_off_its_site_Å": 0.46, "largest_move_of_a_host_atom_Å": 1.06, "the_cell's_moment_μB": 0, "highest_filled_orbital": {"eV": 1.01, "percent_on_the_guest": 43}, "lowest_empty_orbital": {"eV": 5.5, "percent_on_the_guest": 28}}, "0": {"is_settled": false, "nearest_atoms_Å": {"Hf": [2.47, 2.48, 2.53, 2.74], "O": [2.72, 2.72, 2.77, 2.79, 2.9, 2.91, 3.07]}, "guest_off_its_site_Å": 0.38, "largest_move_of_a_host_atom_Å": 0.58, "the_cell's_moment_μB": 0, "highest_filled_orbital": {"eV": 1.22, "percent_on_the_guest": 50}, "lowest_empty_orbital": {"eV": 6.19, "percent_on_the_guest": 7}}, "-2": {"is_settled": false, "nearest_atoms_Å": {"Hf": [2.51, 2.52, 2.71], "O": [2.7, 2.74, 2.77, 2.88, 2.88, 2.93]}, "guest_off_its_site_Å": 0.36, "largest_move_of_a_host_atom_Å": 0.65, "the_cell's_moment_μB": 0, "highest_filled_orbital": {"eV": 4.11, "percent_on_the_guest": 1}, "lowest_empty_orbital": {"eV": 6.11, "percent_on_the_guest": 4}}, "-3": {"is_settled": false, "nearest_atoms_Å": {"Hf": [2.52, 2.58, 2.69], "O": [2.72, 2.75, 2.76, 2.83, 2.96, 2.96, 3.13]}, "guest_off_its_site_Å": 0.35, "largest_move_of_a_host_atom_Å": 0.77, "the_cell's_moment_μB": 1, "moment_on_the_guest_μB": 0.02, "highest_filled_orbital": {"eV": 4.42, "percent_on_the_guest": 2}, "lowest_empty_orbital": {"eV": 6.07, "percent_on_the_guest": 2}}}}, "DD-RSH-CAM": {"moments_and_shares": "Hirshfeld's and Voronoi's, in our DFT code", "nearest_atoms_of_the_replaced_atom_Å": {"Hf": [2.06, 2.06, 2.38, 2.38]}, "by_charge": {"+6": {"is_settled": false, "nearest_atoms_Å": {"O": [1.7, 1.87, 1.89, 1.91, 1.92]}, "guest_off_its_site_Å": 1.6, "largest_move_of_a_host_atom_Å": 0.68, "the_cell's_moment_μB": 0, "highest_filled_orbital": {"eV": 0.9, "percent_on_the_guest": 21}, "lowest_empty_orbital": {"eV": 6.83, "percent_on_the_guest": 17}}, "+2": {"is_settled": false, "nearest_atoms_Å": {"O": [1.82], "Hf": [2.47, 2.52]}, "guest_off_its_site_Å": 0.44, "largest_move_of_a_host_atom_Å": 1.06, "the_cell's_moment_μB": 0, "highest_filled_orbital": {"eV": 1.19, "percent_on_the_guest": 45}, "lowest_empty_orbital": {"eV": 6.51, "percent_on_the_guest": 27}}, "0": {"is_settled": false, "nearest_atoms_Å": {"Hf": [2.48, 2.48, 2.53, 2.74], "O": [2.72, 2.73, 2.77, 2.79, 2.91, 2.91, 3.07]}, "guest_off_its_site_Å": 0.38, "largest_move_of_a_host_atom_Å": 0.58, "the_cell's_moment_μB": 0, "highest_filled_orbital": {"eV": 1.39, "percent_on_the_guest": 52}, "lowest_empty_orbital": {"eV": 7.17, "percent_on_the_guest": 7}}, "-2": {"is_settled": false, "nearest_atoms_Å": {"Hf": [2.51, 2.53, 2.55, 2.72], "O": [2.7, 2.74, 2.77, 2.89, 2.89, 2.94]}, "guest_off_its_site_Å": 0.35, "largest_move_of_a_host_atom_Å": 0.66, "the_cell's_moment_μB": 0, "highest_filled_orbital": {"eV": 4.46, "percent_on_the_guest": 1}, "lowest_empty_orbital": {"eV": 7.09, "percent_on_the_guest": 4}}, "-3": {"is_settled": false, "nearest_atoms_Å": {"Hf": [2.53, 2.58, 2.69], "O": [2.72, 2.75, 2.76, 2.83, 2.96, 2.96, 3.14]}, "guest_off_its_site_Å": 0.35, "largest_move_of_a_host_atom_Å": 0.78, "the_cell's_moment_μB": 1, "moment_on_the_guest_μB": 0.02, "highest_filled_orbital": {"eV": 4.74, "percent_on_the_guest": 2}, "lowest_empty_orbital": {"eV": 7.05, "percent_on_the_guest": 2}}}}}, "structure": {"host": {"relaxed_in": "r²SCAN", "relaxed_by": "our DFT code", "origin_choice": 2, "cell": {"a": 3.576, "c": 5.202}, "sites": [["Hf", "2a", 0.75, 0.25, 0.75], ["O", "4d", 0.25, 0.25, 0.0538]], "starting_structure": "a calculated one from the Materials Project"}, "defect_in_r²SCAN": {"supercell_vectors_Å": [[3.576, 7.153, -5.202], [3.576, 7.153, 5.202], [7.153, -3.576, -5.202]], "the_16_nearest_atoms_from_the_guest_by_charge_Å": {"+6, not settled": [["O", -1.69, -0.09, -0.39], ["O", -0.31, 1.38, 1.3], ["O", 0.03, 1.44, -1.28], ["O", -0.29, -1.42, 1.3], ["O", 0.26, -1.49, -1.25], ["O", 1.66, 0.0, 2.01], ["Hf", 1.64, -2.04, 0.68], ["Hf", 1.7, 1.96, 0.81], ["Hf", -0.27, -0.04, -2.73], ["Hf", -2.29, 1.75, 0.7], ["O", -2.22, -0.06, 2.11], ["Hf", -2.27, -1.93, 0.78], ["Hf", -0.27, -0.04, 3.18], ["O", 3.01, 1.48, -0.78], ["O", 3.16, -1.69, -0.82], ["O", 1.64, 0.06, -3.3]], "+2, not settled": [["O", -0.26, 0.07, -1.85], ["O", -0.39, -0.24, 2.39], ["Hf", -0.7, -2.14, 1.02], ["Hf", -0.43, 2.29, 0.93], ["O", 1.62, 1.87, -0.87], ["Hf", 1.82, 0.07, -1.97], ["O", 1.9, -1.79, -1.08], ["Hf", -2.32, 0.11, -1.74], ["O", -2.06, 1.96, -0.61], ["O", -2.24, -1.77, -0.65], ["O", 1.29, -2.15, 1.53], ["O", 1.42, 1.98, 1.81], ["O", 3.36, 0.07, -0.35], ["O", -2.05, 1.81, 2.01], ["O", -0.31, -3.5, -0.4], ["Hf", 3.1, -1.81, 0.69]], "0, not settled": [["Hf", 0.63, 2.06, 1.21], ["Hf", 0.49, -2.13, 1.18], ["Hf", -1.56, -0.04, -1.95], ["O", -1.85, -1.84, -0.82], ["O", 0.45, 0.24, 2.68], ["Hf", 2.19, -0.06, -1.64], ["O", 0.43, -0.05, -2.72], ["O", -1.91, 1.8, -0.96], ["O", 2.14, -1.9, -0.53], ["O", 2.22, 1.82, -0.5], ["O", -1.34, 2.11, 1.78], ["O", -1.4, -1.98, 1.95], ["O", -3.41, -0.02, -0.07], ["O", 2.21, -1.76, 2.12], ["O", 0.28, 3.54, -0.12], ["Hf", -3.09, 1.78, 0.86]], "-2, not settled": [["Hf", 0.33, -1.91, 1.55], ["Hf", 0.52, 2.15, 1.21], ["Hf", -1.69, 0.11, -1.92], ["O", 0.4, 0.34, 2.65], ["Hf", 2.13, 0.17, -1.68], ["O", 0.34, 0.1, -2.73], ["O", -2.03, -1.71, -0.82], ["O", 2.27, -1.65, -0.65], ["O", -1.96, 1.92, -0.95], ["O", 2.13, 1.97, -0.5], ["O", -1.41, 2.17, 1.8], ["O", -1.64, -1.88, 1.98], ["O", 0.03, -3.38, 0.1], ["O", 2.23, -1.63, 2.16], ["O", -3.52, 0.2, -0.06], ["O", 0.05, 3.66, 0.0]], "-3, not settled": [["Hf", 0.21, -1.94, 1.59], ["Hf", 0.47, 2.21, 1.13], ["Hf", -1.74, 0.19, -1.9], ["Hf", 2.05, 0.28, -1.72], ["O", 0.33, 0.42, 2.67], ["O", 0.25, 0.21, -2.73], ["O", -2.07, -1.63, -0.84], ["O", 2.26, -1.55, -0.72], ["O", 2.06, 2.05, -0.55], ["O", -1.97, 2.01, -0.95], ["O", -1.78, -1.59, 2.01], ["O", -1.45, 2.24, 1.75], ["O", -0.04, -3.34, 0.1], ["O", 2.18, -1.52, 2.1], ["O", -3.54, 0.29, -0.09], ["O", 2.29, 2.09, 2.07]]}}}, "notes": {"on all the methods": ["Charges from +6 to −4 were calculated, in a supercell of 60 atoms whose images lie 9.5 Å apart. There, at one mean-value k-point, away from Γ, VASP relaxed 55 defect structures with PBEsol, and then, with r²SCAN, the best at each charge that the defect held. A relaxation stops, often at its first step in the second functional, once it is predicted to gain under 4 meV more in the first or 8 meV in the second (16 after its first step), and that gain is counted. One that runs out of steps may have up to 50 meV left. The size correction (after Kumagai and Oba) uses a static permittivity of 17 to 175 by axis.", "An electron that might trap itself beside it wasn't sought.", "Only the nearest neighbours are listed, so longer bonds may be left out.", "Every value leaves out spin–orbit coupling, which in r²SCAN hardly changes the host's gap.", "The host was relaxed with its symmetry kept. On a coarser k-mesh that both codes took, VASP's gap with the supercell's PAW files differs from our DFT code's in HSE06 by −0.059 eV (−0.9%), and in DD-RSH-CAM by −0.156 eV (−2.1%). The conduction-band bottom is set by our DFT code's gap, so depths below it from VASP's cells would change by as much against VASP's own.", "DD-RSH-CAM's share of exact exchange comes from the electronic permittivity in r²SCAN, and wasn't made self-consistent. Fitted to the screening in the random-phase approximation on r²SCAN's bands, its inverse range is 1.53 Å⁻¹.", "The search can miss a lower structure. In the quickest 59 settled defects of a random sample, twelve further random starting structures at each charge that they held lowered the least energy at some Fermi level by over 0.1 eV in 8, in r²SCAN's first supercell, and by up to 1.3 eV (26% of that gap). This record's search had no such random structures.", "To scale any error here, 0.1 eV is 1.6% of this crystal's gap in HSE06. The tests and other runs of ours that the methods' notes cite mostly used earlier builds of the programs."], "on r²SCAN": ["The band edges are HSE06's, by our DFT code, 6.4 eV apart, with the top placed by VASP. Aligned by the mean electrostatic potential, HSE06's valence-band top lies 0.68 eV below r²SCAN's, and its conduction-band bottom 0.43 eV above r²SCAN's, whose gap is 5.25 eV with the supercell's settings. Unless it is said below, a deep level stays put while those edges move, so its depth changes by that edge's shift.", "The defect's levels aren't settled, since at a charge of −2 and −4 a rearrangement reached the far half of the cell. Started from the same rearrangement, the perfect supercell gains nothing that matters in PBEsol, so the rearrangement is the defect's own, and reaches too far for this cell.", "The study goes on without counting those runs of the defect, so none of the numbers below is settled. That leaves no calculated state at a charge of −4, though one there may be stable. It may lie far lower, so any formation energy below may be far too high, and any charge beyond those that were calculated is a guess. It takes more than one electron at once (negative U), and there the charge +1 lies 0.57 eV higher. (0/−2) lies 5.28 eV above the valence-band top and 1.09 eV below the conduction-band bottom.", "At a charge of 0, it has 4 Hf at 2.47 to 2.74 Å and 6 O at 2.73 to 2.92 Å, where O had 4 Hf at 2.06 to 2.39 Å and 6 O at 2.59 Å, and lies 0.4 Å off the site. At a charge of +2, it has 1 O at 1.87 Å, where O had 4 Hf at 2.06 to 2.39 Å (of which 4 Hf are now 2.47 to 2.90 Å away), and lies 0.5 Å off the site, and one O atom has moved 1.0 Å towards the defect's site. At a charge of −2, it has 4 Hf at 2.48 to 2.72 Å and 6 O at 2.70 to 2.94 Å, where O had 4 Hf at 2.06 to 2.39 Å and 6 O at 2.59 Å, and lies 0.3 Å off the site. At a charge of −3, with one unpaired electron and 79% of the atoms' spin on two Hf, it has 4 Hf at 2.52 to 2.69 Å and 6 O at 2.73 to 2.97 Å, where O had 4 Hf at 2.06 to 2.39 Å and 6 O at 2.59 Å, and lies 0.4 Å off the site, and one Hf atom has moved 0.8 Å away from the defect's site. At a charge of +6, it has 5 O at 1.73 to 1.96 Å, where O had 4 Hf at 2.06 to 2.39 Å (of which 4 Hf are now 2.70 to 4.03 Å away), and lies 1.6 Å off the site.", "Where the energy is below zero, the defect would form until it had moved the Fermi level.", "At a charge of −2 the defect can capture a hole from the valence-band top, which frees 5.02 eV. Its luminescence isn't settled, since its levels aren't, so these numbers are only for information. The atoms then move, by 9.1 amu^½ Å in mass-weighted distance, and give 0.83 eV to phonons, so the emission peaks at 4.19 eV. Of that relaxation, 0.31 eV is the correction for the cell's size, mostly for the ions' polarisation beyond it. The motion and its forces are only those within the cell. By the forces that set off that motion, the phonons' mean energy is 60 meV, and so the Huang–Rhys factor is 14. That makes the band 0.53 eV wide at half its height in the cold, and 0.58 eV at 300 K. The two states' parabolas cross 5.3 eV up, which is the classical barrier to capture without light. Any error in HSE06's gap passes into these energies. This capture is at the level (−1/−2), 5.02 eV above the valence-band top and 1.35 eV below the conduction-band bottom. That isn't among the levels above, since the state at a charge of −1 misses being stable by 0.26 eV where it comes nearest. In that state, with one unpaired electron and 43% of the atoms' spin on three Hf, it has 4 Hf at 2.45 to 2.75 Å and 5 O at 2.72 to 2.96 Å, where O had 4 Hf at 2.06 to 2.39 Å and 5 O at 2.59 Å, and lies 0.5 Å off the site.", "At a charge of +6, +2, −2 and −4 at least one starting structure didn't settle, or moved atoms too far out for this cell, and is left out. At a charge of +6 the correction for the cell's size is 2.0 eV. It takes the charge as a point, and hasn't been tested here at so high a charge, so what rests on that state is less sure than usual. The search stops at a charge of +6, though the defect may have more electrons to lose. So a level may be missing, and the formation energy too high where the Fermi level is low.", "These further numbers aren't settled. States at a charge of −2 and −4 aren't counted, since a rearrangement reached the far half of the cell. If they are counted, then by r²SCAN's own states, at +6, +5, +4, +3, +2, +1, 0, −1, −2, −3 and −4, (0/−2) lies 1.24 eV below the conduction-band bottom, and (−2/−4) lies 0.91 eV below the conduction-band bottom.", "The chemical potentials rest on energies at 0 K in r²SCAN, by our DFT code, of the elements, the host and any competing phases, each relaxed within its symmetry and searched for lower magnetic states in small cells. Those phases were picked from lists of known and predicted crystals by earlier calculations and learned potentials' estimates, so one may have been missed. Unmeasured cells that seem to be only the host with a little of the guest weren't counted.", "The formation energy depends only on the difference between the two chemical potentials, and other pairs may give the same."], "on HSE06": ["The defect's levels aren't settled, since at a charge of −2 and −4 a rearrangement reached the far half of the cell. Started from the same rearrangement, the perfect supercell gains nothing that matters in PBEsol, so the rearrangement is the defect's own, and reaches too far for this cell. The study goes on without counting those runs of the defect, so none of the numbers below is settled. That leaves no calculated state at a charge of −4, though one there may be stable. It may lie far lower, so any formation energy below may be far too high, and any charge beyond those that were calculated is a guess.", "Our DFT code then relaxed the perfect cell and twelve of the defect's structures in HSE06, on the same lattice. The perfect cell's atoms moved by up to 0.02 Å, which gained 0.04 eV, and the defect's structures were given the same moves beforehand. The valence-band top and the gap of 6.33 eV are HSE06's by our DFT code for the crystal's own cell, whose atoms were relaxed likewise, but on a k-mesh and with its symmetry kept. That narrowed the gap by 0.03 eV.", "At each structure's end our DFT code searched for a lower electronic state, with the net spin free. The atoms were held in that search, so it can miss a state that is lower only once they have moved. For the states that count it found none more than 0.03 eV lower.", "It takes more than one electron at once (negative U), and there the charge +1 lies 0.71 eV higher. (0/−2) lies 5.36 eV above the valence-band top and 0.98 eV below the conduction-band bottom.", "At a charge of 0, it has 4 Hf at 2.47 to 2.74 Å and 6 O at 2.72 to 2.91 Å, where O had 4 Hf at 2.07 to 2.37 Å and 6 O at 2.59 Å, and lies 0.4 Å off the site. At a charge of −2, it has 4 Hf at 2.51 to 2.71 Å and 6 O at 2.70 to 2.93 Å, where O had 4 Hf at 2.07 to 2.37 Å and 6 O at 2.59 Å, and lies 0.4 Å off the site. At a charge of −3, with one unpaired electron and 68% of the atoms' spin on two Hf, it has 4 Hf at 2.52 to 2.69 Å and 6 O at 2.72 to 2.96 Å, where O had 4 Hf at 2.07 to 2.37 Å and 6 O at 2.59 Å, and lies 0.3 Å off the site, and one Hf atom has moved 0.8 Å away from the defect's site. At a charge of +6, it has 5 O at 1.71 to 1.94 Å, where O had 4 Hf at 2.07 to 2.37 Å (of which 4 Hf are now 2.70 to 4.03 Å away), and lies 1.6 Å off the site, and one O atom has moved 0.7 Å towards the defect's site.", "The defect's own relaxation in HSE06 gained 0.06 eV at +6, 0.11 eV at +5, 0.07 eV at +4, 0.06 eV at +3, 0.05 eV at +2, 0.04 eV at +1, 0.04 eV at 0, 0.04 eV at −1, 0.04 eV at −2 and 0.04 eV at −3.", "At a charge of −2 the defect can capture a hole from the valence-band top, which frees 5.08 eV. Its luminescence isn't settled, since its levels aren't, so these numbers are only for information. The atoms then move, by 9.3 amu^½ Å in mass-weighted distance, and give 0.92 eV to phonons, so the emission peaks at 4.16 eV. Of that relaxation, 0.32 eV is the correction for the cell's size, mostly for the ions' polarisation beyond it. The motion and its forces are only those within the cell. By the forces that set off that motion, the phonons' mean energy is 60 meV, and so the Huang–Rhys factor is 15. That makes the band 0.55 eV wide at half its height in the cold, and 0.61 eV at 300 K. The two states' parabolas cross 4.7 eV up, which is the classical barrier to capture without light. Any error in HSE06's gap passes into these energies. This capture is at the level (−1/−2), 5.08 eV above the valence-band top and 1.25 eV below the conduction-band bottom. That isn't among the levels above, since the state at a charge of −1 misses being stable by 0.28 eV where it comes nearest. In that state, with one unpaired electron and 45% of the atoms' spin on four Hf, it has 4 Hf at 2.47 to 2.75 Å and 5 O at 2.69 to 2.96 Å, where O had 4 Hf at 2.07 to 2.37 Å and 5 O at 2.59 Å, and lies 0.5 Å off the site.", "At a charge of +6, +2, −2 and −4 at least one starting structure didn't settle, or moved atoms too far out for this cell, and is left out. At a charge of +6 the correction for the cell's size is 0.2 eV. It takes the charge as a point, and hasn't been tested here at so high a charge, so what rests on that state is less sure than usual. The search stops at a charge of +6, though the defect may have more electrons to lose. So a level may be missing where the Fermi level is low.", "These further numbers aren't settled. States at a charge of −2 and −4 aren't counted, since a rearrangement reached the far half of the cell before the hybrid's own relaxation. If they are counted, then by HSE06's own states, at +6, +5, +4, +3, +2, +1, 0, −1, −2, −3 and −4, (0/−2) lies 1.16 eV below the conduction-band bottom, and (−2/−4) lies 0.74 eV below the conduction-band bottom."], "on DD-RSH-CAM": ["The defect's levels aren't settled, since at a charge of −2 and −4 a rearrangement reached the far half of the cell. Started from the same rearrangement, the perfect supercell gains nothing that matters in PBEsol, so the rearrangement is the defect's own, and reaches too far for this cell. The study goes on without counting those runs of the defect, so none of the numbers below is settled. That leaves no calculated state at a charge of −4, though one there may be stable. It may lie far lower, so any formation energy below may be far too high, and any charge beyond those that were calculated is a guess.", "Our DFT code then relaxed the perfect cell and twelve of the defect's structures in DD-RSH-CAM, on the same lattice. The perfect cell's atoms moved by up to 0.02 Å, which gained 0.02 eV, and the defect's structures were given the same moves beforehand. The valence-band top and the gap of 7.35 eV are DD-RSH-CAM's by our DFT code for the crystal's own cell, whose atoms were relaxed likewise, but on a k-mesh and with its symmetry kept. That narrowed the gap by 0.01 eV. DD-RSH-CAM's share of exact exchange falls from 100% at short range to 21% at long range, which is the inverse of the crystal's electronic permittivity, and is half way between at 0.3 Å. Where a band edge is made of d levels whose shell isn't full, DD-RSH-CAM's gap can be far too wide: by 1 to 3 eV in the monoxides from MnO to NiO (Liu et al., 2020, J. Phys.: Condens. Matter 32, 015502). In our tests it is 0.7 eV too wide in TiO₂, whose shell is empty, and in LiCoO₂, whose cobalt has no moment, it is 6.5 eV where HSE06 gives 4.2.", "At each structure's end our DFT code searched for a lower electronic state, with the net spin free. The atoms were held in that search, so it can miss a state that is lower only once they have moved. For the states that count it found none more than 0.03 eV lower.", "It takes more than one electron at once (negative U), and there the charge +1 lies 0.75 eV higher. (0/−2) lies 6.03 eV above the valence-band top and 1.31 eV below the conduction-band bottom.", "That puts (+6/+2) 4.08 eV, (+2/0) 3.82 eV, (0/−2) 1.09 eV and (−2/−3) 0.86 eV below HSE06's conduction-band bottom.", "At a charge of 0, it has 4 Hf at 2.48 to 2.74 Å and 6 O at 2.72 to 2.91 Å, where O had 4 Hf at 2.07 to 2.38 Å and 6 O at 2.59 Å, and lies 0.4 Å off the site. At a charge of +2, it has 1 O at 1.82 Å, where O had 4 Hf at 2.07 to 2.38 Å (of which 4 Hf are now 2.47 to 2.90 Å away), and lies 0.4 Å off the site, and one O atom has moved 1.1 Å towards the defect's site. At a charge of −2, it has 4 Hf at 2.51 to 2.72 Å and 6 O at 2.70 to 2.94 Å, where O had 4 Hf at 2.07 to 2.38 Å and 6 O at 2.59 Å, and lies 0.3 Å off the site. At a charge of −3, with one unpaired electron and 69% of the atoms' spin on two Hf, it has 4 Hf at 2.53 to 2.69 Å and 6 O at 2.72 to 2.96 Å, where O had 4 Hf at 2.07 to 2.38 Å and 6 O at 2.59 Å, and lies 0.3 Å off the site, and one Hf atom has moved 0.8 Å away from the defect's site. At a charge of +6, it has 5 O at 1.70 to 1.92 Å, where O had 4 Hf at 2.07 to 2.38 Å (of which 4 Hf are now 2.70 to 4.04 Å away), and lies 1.6 Å off the site.", "The defect's own relaxation in DD-RSH-CAM gained 0.11 eV at +6, 0.18 eV at +5, 0.09 eV at +4, 0.09 eV at +3, 0.06 eV at +2, 0.03 eV at +1, 0.04 eV at 0, 0.04 eV at −1, 0.04 eV at −2 and 0.04 eV at −3.", "At a charge of −2 the defect can capture a hole from the valence-band top, which frees 5.72 eV. Its luminescence isn't settled, since its levels aren't, so these numbers are only for information. The atoms then move, by 9.3 amu^½ Å in mass-weighted distance, and give 0.93 eV to phonons, so the emission peaks at 4.79 eV. Of that relaxation, 0.30 eV is the correction for the cell's size, mostly for the ions' polarisation beyond it. The motion and its forces are only those within the cell. By the forces that set off that motion, the phonons' mean energy is 62 meV, and so the Huang–Rhys factor is 15. That makes the band 0.57 eV wide at half its height in the cold, and 0.62 eV at 300 K. The two states' parabolas cross 6.2 eV up, which is the classical barrier to capture without light. Any error in DD-RSH-CAM's gap passes into these energies. This capture is at the level (−1/−2), 5.72 eV above the valence-band top and 1.63 eV below the conduction-band bottom. That isn't among the levels above, since the state at a charge of −1 misses being stable by 0.31 eV where it comes nearest. In that state, with one unpaired electron and 44% of the atoms' spin on four Hf, it has 4 Hf at 2.47 to 2.76 Å and 5 O at 2.70 to 2.96 Å, where O had 4 Hf at 2.07 to 2.38 Å and 5 O at 2.59 Å, and lies 0.5 Å off the site.", "At a charge of +6, +2, −2 and −4 at least one starting structure didn't settle, or moved atoms too far out for this cell, and is left out. At a charge of +6 the correction for the cell's size is 0.2 eV. It takes the charge as a point, and hasn't been tested here at so high a charge, so what rests on that state is less sure than usual. The search stops at a charge of +6, though the defect may have more electrons to lose. So a level may be missing where the Fermi level is low.", "These further numbers aren't settled. States at a charge of −2 and −4 aren't counted, since a rearrangement reached the far half of the cell before the hybrid's own relaxation. If they are counted, then by DD-RSH-CAM's own states, at +6, +5, +4, +3, +2, +1, 0, −1, −2, −3 and −4, (0/−2) lies 1.45 eV below the conduction-band bottom, and (−2/−4) lies 1.10 eV below the conduction-band bottom."]}, "run_times": ["HSE06 single point, with a search for lower states, in our DFT code, 2 runs (60 atoms): 285 to 490 s each on 8 vCPUs (AMD EPYC, Intel Xeon).", "HSE06 relaxation, with a search for lower states, in our DFT code, 13 runs (60 atoms): 189 to 1,828 s each on 8 vCPUs (AMD EPYC, Intel Xeon).", "HSE06 band edges of the host in our DFT code (6 atoms): 10 s on 16 vCPUs (AMD EPYC).", "HSE06 relaxation of the host's own cell in our DFT code (6 atoms): 26 s on 8 vCPUs (Intel Xeon).", "HSE06 band edges of the host in our DFT code (6 atoms): 33 s on 8 vCPUs (Intel Xeon).", "DD-RSH-CAM single point, with a search for lower states, in our DFT code, 2 runs (60 atoms): 470 to 562 s each on 8 vCPUs (AMD EPYC).", "DD-RSH-CAM relaxation, with a search for lower states, in our DFT code, 13 runs (60 atoms): 292 to 3,692 s each on 8 vCPUs (AMD EPYC, Intel Xeon).", "DD-RSH-CAM band edges of the host in our DFT code (6 atoms): 11 s on 16 vCPUs (AMD EPYC).", "DD-RSH-CAM relaxation of the host's own cell in our DFT code (6 atoms): 35 s on 8 vCPUs (AMD EPYC).", "DD-RSH-CAM band edges of the host in our DFT code (6 atoms): 24 s on 8 vCPUs (AMD EPYC)."]}